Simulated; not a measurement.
{"material": "LaAl", "space_group": "Cmcm (63)", "method": "Plane-wave PAW DFT in our DFT code, on a perfect, fully ordered crystal, which may really be disordered, or stable only at another pressure or temperature. The main method, r²SCAN, relaxed it at 0 K within its space group, and searched its primitive cell for a lower electronic or magnetic state. Its Fermi surface is in r²SCAN, PBEsol, LAK (the meta-GGA of Lebeda, Aschebrock and Kümmel), HSE06 and r²SCAN with spin–orbit coupling, all from that structure and any moments, with no further search. Spin–orbit coupling is left out unless it's named. The interpolated bands were cut into sheets at a row of energies, for a thermal mean at 295 K, and Chambers's formula was summed over the electrons' semiclassical orbits on them, without magnetic breakdown. Except in any section on phonons, the scattering isn't calculated. Every state is assumed to have either the same mean free path λ or the same relaxation time, whose size then cancels from the weak-field Hall coefficient. In r²SCAN with spin–orbit coupling the sheets are the program's coarser ones, since the run with the usual ones failed. The Hall tensors for assumed scattering in r²SCAN with spin–orbit coupling, at 295 K, and any bands' parts of them, come instead from further runs, in which our own code summed the weak-field limit of Chambers's formula over the sheets' triangles, with no orbits. Those sheets were cut at the usual accuracy.", "definitions": "The Hall tensor R is that of E = (R B) × J, and is negative for electrons. Its mean is a third of its trace. The Hall density is 1/|eR|, from that mean, and counts the carriers only for a single round pocket. ρλ is the resistivity times an equal path, and its mean is that of the mean conductivity. The Hall mobility is the size of the mean R over the mean resistivity, so in an anisotropic metal it mixes directions. It's left out where the anisotropy is extreme, or puts it above the mobility for every choice of axes. The ballistic conductance is per area of the named plane. x lies along a, y in the plane of a and b, and z at right angles to both.", "tests": "Our tests, as shares of a Hall tensor's largest component (or of 0.5e-10 m³/C, if that is more), for assumed scattering: in the main method, finer meshes and sheets moved about 4,000 metals' tensors at 0 K by a median 0.3%, about one in 100 by over 10%, and the worst by 56%. Our own sum over the triangles stands in for the orbits where the usual sheets failed, where ρλ differs over tenfold between directions, or where the tensors at 0 and 295 K lie very far apart. In PBEsol, VASP with BoltzTraP2 repeated 131 cells of up to 8 atoms within a median 2.5% for equal paths and 5% for equal times, though a tenth were over about 20% off, and the worst 73%. The finer settings moved the mean transverse magnetoresistance at 100 T nm by a median 0.3% of itself and up to 20%, where it's over 0.001%. HSE06's k-mesh is twice as coarse as the others', and neither it nor the phonons' meshes were tested.", "lab_check": "Our Hall coefficients missed their lab check, which was fixed beforehand for equal paths. In 15 nonmagnetic compounds at room temperature, two of them silicides and none an aluminide, the main method's differed from the measured ones by a median 59%, with one sign wrong, and 5 of 14 elements' signs were wrong too. For equal times the compounds' differed by 57%, with no sign wrong. With the phonons' own scattering they differed by 39%, with no sign wrong, in the 14 that gave a value. Most of the measurements are of films or were read off figures, and three doubtful ones were left out. Other studies of three of our worst misses, which we looked for only afterwards, differ from those used by up to tenfold and lie nearer to ours, so these figures may overstate our errors up to twofold.", "series": ["The Al–La system: Hall coefficients"], "doubts": ["Some of these results are doubtful; see the notes after them."], "with_the_phonons'_scattering": "Its phonons weren't calculated, so its stability is unchecked too.", "Hall_coefficient_at_295_K_for_assumed_scattering_1e-10_m3_C": {"r²SCAN": {"equal_mean_free_paths": {"field along a": -11.8, "field along b": 14.0, "field along c": -14.4, "mean": -4.05}, "equal_relaxation_times": {"field along a": -13.3, "field along b": 14.0, "field along c": -17.9, "mean": -5.72}}, "PBEsol": {"equal_mean_free_paths": {"field along a": -9.77, "field along b": 10.5, "field along c": -8.43, "mean": -2.56}, "equal_relaxation_times": {"field along a": -11.9, "field along b": 14.1, "field along c": -7.84, "mean": -1.88}}, "LAK": {"equal_mean_free_paths": {"field along a": -12.3, "field along b": 17.0, "field along c": -17.0, "mean": -4.11}, "equal_relaxation_times": {"field along a": -14.1, "field along b": 14.8, "field along c": -23.2, "mean": -7.48}}, "HSE06": {"equal_mean_free_paths": {"field along a": -12.8, "field along b": 17.1, "field along c": -21.0, "mean": -5.58}, "equal_relaxation_times": {"field along a": -14.6, "field along b": 17.3, "field along c": -18.6, "mean": -5.3}}, "r²SCAN with spin–orbit coupling": {"equal_mean_free_paths": {"field along a": -12.9, "field along b": 14.8, "field along c": -15.7, "mean": -4.6}, "equal_relaxation_times": {"field along a": -14.9, "field along b": 14.1, "field along c": -19.7, "mean": -6.84}}}, "its_mean_for_equal_paths": {"sign": "All 5 methods with a value have it negative, though they share that assumption.", "range_across_methods_1e-10_m3_C": 3.02, "as_percent_of_their_mean_size": 72.0}, "from_that_mean": {"r²SCAN": {"sign": "as of electrons", "Hall_density_1e22_per_cm3": 1.54, "Hall_density_per_atom": 0.41, "Hall_mobility_for_each_nm_of_path_cm2_V_s": 1.15}, "PBEsol": {"sign": "as of electrons", "Hall_density_1e22_per_cm3": 2.44, "Hall_density_per_atom": 0.649, "Hall_mobility_for_each_nm_of_path_cm2_V_s": 0.771}, "LAK": {"sign": "as of electrons", "Hall_density_1e22_per_cm3": 1.52, "Hall_density_per_atom": 0.404, "Hall_mobility_for_each_nm_of_path_cm2_V_s": 1.09}, "HSE06": {"sign": "as of electrons", "Hall_density_1e22_per_cm3": 1.12, "Hall_density_per_atom": 0.297, "Hall_mobility_for_each_nm_of_path_cm2_V_s": 1.38}, "r²SCAN with spin–orbit coupling": {"sign": "as of electrons", "Hall_density_1e22_per_cm3": 1.36, "Hall_density_per_atom": 0.361, "Hall_mobility_for_each_nm_of_path_cm2_V_s": 1.27}}, "by_band_in_r²SCAN_for_equal_paths": {"about": "The bands near the Fermi level, upwards in energy, but for those with next to no part. Two that a screw axis sticks together on a face of the zone count as one.", "bands": [{"percent_of_the_conductivity": 51.3, "part_of_the_mean_Hall_coefficient_1e-10_m3_C": 23.0}, {"percent_of_the_conductivity": 48.7, "part_of_the_mean_Hall_coefficient_1e-10_m3_C": -27.1}]}, "magnetoresistance": {"about": "The rise of the resistivity in a field, in % and to no finer than 0.001, for equal paths. It depends only on the field times the path. A mean is over fields and currents along x, y and z. These values have no lab check.", "transverse_mean": {"r²SCAN": {"100 T nm": 5.5, "1000 T nm": 120.0}, "PBEsol": {"100 T nm": 5.9, "1000 T nm": 130.0}, "LAK": {"100 T nm": 5.7, "1000 T nm": 130.0}, "HSE06": {"100 T nm": 6.8, "1000 T nm": 140.0}, "r²SCAN with spin–orbit coupling": {"100 T nm": 5.2, "1000 T nm": 120.0}}, "longitudinal_mean": {"r²SCAN": {"100 T nm": 1.9, "1000 T nm": 23.0}, "PBEsol": {"100 T nm": 2.1, "1000 T nm": 25.0}, "LAK": {"100 T nm": 1.9, "1000 T nm": 24.0}, "HSE06": {"100 T nm": 2.2, "1000 T nm": 24.0}, "r²SCAN with spin–orbit coupling": {"100 T nm": 1.6, "1000 T nm": 22.0}}, "in_r²SCAN_at_100_T_nm": {"field along x": {"current along x": 2.8, "current along y": 7.5, "current along z": 6.8}, "field along y": {"current along x": 5.2, "current along y": 1.8, "current along z": 3.0}, "field along z": {"current along x": 6.3, "current along y": 4.3, "current along z": 1.2}}}, "Fermi_surface": {"r²SCAN": {"rho_lambda_1e-16_ohm_m2": {"along a": 53.8, "along b": 35.8, "along c": 25.7, "mean": 35.1}, "mean_speed_1e5_m_s": 4.61, "ballistic_conductance_1e15_S_m2": {"(001)": 0.251, "(100)": 0.151, "(010)": 0.205, "(110)": 0.19, "(101)": 0.24, "(011)": 0.242, "(111)": 0.233}}, "PBEsol": {"rho_lambda_1e-16_ohm_m2": {"along a": 50.1, "along b": 34.5, "along c": 24.2, "mean": 33.2}, "mean_speed_1e5_m_s": 4.01, "ballistic_conductance_1e15_S_m2": {"(001)": 0.267, "(100)": 0.163, "(010)": 0.216, "(110)": 0.201, "(101)": 0.255, "(011)": 0.256, "(111)": 0.246}}, "LAK": {"rho_lambda_1e-16_ohm_m2": {"along a": 57.7, "along b": 37.4, "along c": 28.3, "mean": 37.8}, "mean_speed_1e5_m_s": 4.81, "ballistic_conductance_1e15_S_m2": {"(001)": 0.229, "(100)": 0.141, "(010)": 0.195, "(110)": 0.179, "(101)": 0.22, "(011)": 0.224, "(111)": 0.216}}, "HSE06": {"rho_lambda_1e-16_ohm_m2": {"along a": 60.0, "along b": 41.0, "along c": 30.3, "mean": 40.5}, "mean_speed_1e5_m_s": 5.1, "ballistic_conductance_1e15_S_m2": {"(001)": 0.214, "(100)": 0.134, "(010)": 0.179, "(110)": 0.165, "(101)": 0.206, "(011)": 0.208, "(111)": 0.201}}, "r²SCAN with spin–orbit coupling": {"rho_lambda_1e-16_ohm_m2": {"along a": 56.0, "along b": 37.0, "along c": 26.2, "mean": 36.1}, "mean_speed_1e5_m_s": 4.52, "ballistic_conductance_1e15_S_m2": {"(001)": 0.245, "(100)": 0.145, "(010)": 0.199, "(110)": 0.183, "(101)": 0.234, "(011)": 0.236, "(111)": 0.227}}}, "at_0_K": {"Hall_coefficient_1e-10_m3_C": {"r²SCAN": {"equal_mean_free_paths": {"field along a": -17.2, "field along b": 15.3, "field along c": -15.9, "mean": -5.92}, "equal_relaxation_times": {"field along a": -17.6, "field along b": 14.7, "field along c": -24.3, "mean": -9.07}}, "HSE06": {"equal_mean_free_paths": {"field along a": -18.0, "field along b": 18.5, "field along c": -39.5, "mean": -13.0}, "equal_relaxation_times": {"field along a": -20.2, "field along b": 18.8, "field along c": -28.1, "mean": -9.84}}}, "largest_change_of_a_component_with_finer_meshes_and_sheets_in_r²SCAN": {"equal_mean_free_paths": {"1e-10_m3_C": 0.035, "percent_of_the_largest_component": 0.2}, "equal_relaxation_times": {"1e-10_m3_C": 0.013, "percent_of_the_largest_component": 0.1}}}, "copper_calculated_likewise": {"Hall_coefficient_at_295_K_1e-10_m3_C": {"with_the_phonons'_scattering": {"r²SCAN": -0.399, "PBEsol": -0.389, "RPBE": -0.477}, "equal_mean_free_paths": {"r²SCAN": -0.357, "PBEsol": -0.358, "LAK": -0.35, "HSE06": -0.375}, "equal_relaxation_times": {"r²SCAN": -0.452, "PBEsol": -0.453, "LAK": -0.444, "HSE06": -0.472}}, "transverse_magnetoresistance_at_100_T_nm_percent": {"r²SCAN": 0.027, "PBEsol": 0.027, "LAK": 0.027, "HSE06": 0.028}}, "structure_in_r²SCAN": {"conventional_cell": {"lengths_A": [9.4715, 7.7892, 5.7658], "angles_deg": [90.0, 90.0, 90.0]}, "primitive_vectors_A": [[4.7357, -3.8946, 0.0], [4.7357, 3.8946, 0.0], [0.0, 0.0, 5.7658]], "fractional_sites": [["La", 0.84, 0.5141, 0.25], ["La", 0.16, 0.4859, 0.75], ["La", 0.4859, 0.16, 0.25], ["La", 0.5141, 0.84, 0.75], ["Al", 0.0, 0.0, 0.0], ["Al", 0.0, 0.0, 0.5], ["Al", 0.301, 0.699, 0.25], ["Al", 0.699, 0.301, 0.75]]}, "notes_on_the_results": {"doubts": ["In r²SCAN its bands' parts of the mean Hall coefficient for equal paths nearly cancel, so unequal scattering could change even its sign.", "In r²SCAN its ρλ differs 2.1-fold between directions, so a polycrystal's Hall coefficient can lie far from this mean."]}, "run_times": ["r²SCAN relaxation of the crystal, with a search for lower electronic states, in our DFT code (8 atoms): 268 s on 32 vCPUs (Intel Xeon).", "r²SCAN Fermi sheets at 295 K, with their orbits in a magnetic field, in our DFT code (8 atoms): 305 s on 16 vCPUs (Intel Xeon).", "r²SCAN Fermi sheets at 0 K, with their orbits in a magnetic field, in our DFT code, 2 runs (8 atoms): 54 to 67 s each on 16 vCPUs (AMD EPYC, Intel Xeon).", "PBEsol Fermi sheets at 295 K, with their orbits in a magnetic field, in our DFT code (8 atoms): 353 s on 16 vCPUs (AMD EPYC).", "LAK Fermi sheets at 295 K, with their orbits in a magnetic field, in our DFT code (8 atoms): 142 s on 16 vCPUs (Intel Xeon).", "HSE06 Fermi sheets at 295 K, with their orbits in a magnetic field, in our DFT code (8 atoms): 169 s on 16 vCPUs (AMD EPYC).", "HSE06 Fermi sheets at 0 K, with their orbits in a magnetic field, in our DFT code (8 atoms): 47 s on 16 vCPUs (AMD EPYC).", "r²SCAN with spin–orbit coupling Fermi sheets at 295 K, with their orbits in a magnetic field, in our DFT code, in which at least one calculation stopped for want of memory: 735 s on 16 vCPUs (Intel Xeon).", "r²SCAN with spin–orbit coupling Fermi sheets at 295 K, with their orbits in a magnetic field, in our DFT code (8 atoms): 110 s on 16 vCPUs (Intel Xeon).", "r²SCAN with spin–orbit coupling Fermi sheets at 295 K, for the sum over their triangles, in our DFT code (8 atoms): 1,117 s on 16 vCPUs (Intel Xeon)."]}